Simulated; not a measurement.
{"formula": "Cd2TeSe", "space_group": "R3m", "property": "Seebeck coefficient against doping and temperature", "of": {"carriers": "electrons"}, "method": {"name": "Boltzmann equation at a constant relaxation time, on r²SCAN's bands with spin–orbit coupling and without rVV10", "program": "The DFT code and BoltzTraP2 26.3.1", "known_error": "In our tests on 18 doped crystals with gaps under 1 eV in r²SCAN, it missed 76 measured coefficients by 24 μV/K in the median, and nine in ten by under 100."}, "notes": ["BoltzTraP2 interpolated the bands from 142 k-points that symmetry leaves distinct, and misses further points near the edges by about 1 meV.", "The undoped values hang on the gap, and the coefficient above all on the assumption that electrons and holes have the same relaxation time. At 300 K they hold only for a perfect crystal, since a real one's defects can outnumber so few carriers.", "Each mass is that of one parabolic band with as many electrons and the same conductivity or Seebeck coefficient. Those are of the electrons alone, and count the undoped crystal's own among them.", "The values without an axis are for grains of all orientations side by side.", "While one sign of carrier conducts, the coefficient depends on how the relaxation time changes with energy, and not on its length. The second set of values has scattering in proportion to the density of states, which in doped crystals missed measurements by more, nearly always falling short, and sometimes had the wrong sign.", "The highest power factor is sought among the dopings of 10¹⁷ to 10²¹ per cm³ that give the coefficient the carriers' own sign, and leave the Fermi level within 0.5 eV of the gap.", "Doping only moves the Fermi level in the static crystal's bands, which is crude at 10²¹ per cm³. Phonon drag and polarons are left out, and whether the crystal can be so doped or so heated isn't calculated.", "The remaining notes are on the crystal's structure and ground state.", "Without spin–orbit coupling, a narrow gap in r²SCAN+rVV10 of a compound of Sb, Te, Hg or Tl can be too wide as well as too narrow.", "With spin–orbit coupling a gap in r²SCAN+rVV10 is usually too narrow, so it needn't be nearer the real one than the gap without."], "caution": "Some of these results are doubtful; see the notes after them.", "values": {"net_doping_per_cm3": [1e+18, 1e+19, 1e+20, 1e+21], "seebeck_coefficient_microvolt_per_K": {"300 K": [-194, -66, null, null], "600 K": [-281, -124, null, null], "900 K": [-225, -170, -65, null]}, "seebeck_coefficient_with_scattering_by_density_of_states_microvolt_per_K": {"300 K": [-140, -27, null, null], "600 K": [-220, -65, null, null], "900 K": [-226, -101, -11, null]}, "seebeck_coefficient_by_axis_microvolt_per_K": {"a": {"300 K": [-193, -65, null, null], "600 K": [-279, -124, null, null], "900 K": [-196, -170, -67, null]}, "c": {"300 K": [-194, -66, null, null], "600 K": [-286, -124, null, null], "900 K": [-291, -171, -61, null]}}, "conductivity_over_relaxation_time_1e18_per_ohm_m_s": {"300 K": [0.27, 2.2, null, null], "600 K": [0.24, 2.0, null, null], "900 K": [0.39, 1.9, 12, null]}, "conductivity_over_relaxation_time_by_axis_1e18_per_ohm_m_s": {"a": {"300 K": [0.27, 2.2, null, null], "600 K": [0.24, 2.0, null, null], "900 K": [0.4, 1.9, 13, null]}, "c": {"300 K": [0.27, 2.2, null, null], "600 K": [0.24, 2.0, null, null], "900 K": [0.36, 1.9, 12, null]}}, "undoped_seebeck_coefficient_microvolt_per_K": {"300 K": -381, "600 K": -228, "900 K": -171}, "undoped_seebeck_coefficient_with_scattering_by_density_of_states_microvolt_per_K": {"300 K": -704, "600 K": -368, "900 K": -253}, "undoped_seebeck_coefficient_by_axis_microvolt_per_K": {"a": {"300 K": -252, "600 K": -156, "900 K": -118}, "c": {"300 K": -746, "600 K": -418, "900 K": -307}}, "undoped_conductivity_over_relaxation_time_1e18_per_ohm_m_s": {"300 K": 0.00024, "600 K": 0.041, "900 K": 0.29}, "undoped_conductivity_over_relaxation_time_by_axis_1e18_per_ohm_m_s": {"a": {"300 K": 0.00026, "600 K": 0.044, "900 K": 0.31}, "c": {"300 K": 0.00019, "600 K": 0.034, "900 K": 0.24}}, "undoped_carriers_of_each_sign_per_cm3": {"300 K": 640000000000000.0, "600 K": 1.3e+17, "900 K": 1.1e+18}, "fermi_level_above_the_conduction_band_bottom_eV": {"300 K": [0.02, 0.16, null, null], "600 K": [-0.03, 0.14, null, null], "900 K": [-0.07, 0.1, 0.49, null]}, "conductivity_mass_in_electron_masses": {"300 K": [0.1, 0.13, null, null], "600 K": [0.12, 0.14, null, null], "900 K": [0.14, 0.15, 0.23, null]}, "seebeck_mass_in_electron_masses": {"300 K": [0.091, 0.1, null, null], "600 K": [0.099, 0.11, null, null], "900 K": [0.11, 0.12, 0.16, null]}, "highest_power_factor_over_relaxation_time_1e10_W_per_m_K2_s": {"300 K": 1.1, "600 K": 3.1, "900 K": 5.9}, "doping_at_that_power_factor_per_cm3": {"300 K": 3e+18, "600 K": 9e+18, "900 K": 2e+19}, "seebeck_coefficient_at_that_power_factor_microvolt_per_K": {"300 K": -131, "600 K": -130, "900 K": -122}, "gap_of_these_bands_eV": 0.42}, "structure": {"cell": {"a": 4.462, "c": 21.862}, "sites": [["Cd", "3a", 0, 0, 0], ["Cd", "3a", 0, 0, 0.4894], ["Te", "3a", 0, 0, 0.6184], ["Se", "3a", 0, 0, 0.1207]], "relaxed_in": "r²SCAN+rVV10", "starting_structure": "a calculated one from the Alexandria database"}, "ground_state": {"method": "r²SCAN+rVV10", "program": "dft", "energy_above_hull_meV_per_atom": 19, "magnetic_order": "none"}, "notes_on_the_results": {"notes": ["The undoped crystal's own electrons and holes change the coefficient by 10 μV/K or more up to 10¹⁸ per cm³ at 900 K, and the second set's often at heavier doping and lower temperature too. Those values hang on the gap, and on giving electrons and holes the same relaxation time. r²SCAN usually makes a gap too narrow. HSE06 gives these bands a gap of 0.77 eV.", "The bands have a gap of 0.42 eV, against a gap of 0.67 eV without spin–orbit coupling.", "Within 0.3 eV of their bottom, the conduction bands have minima at Γ (one valley).", "A null Seebeck coefficient at one doping is where the Fermi level would lie over 0.5 eV beyond the gap, which wasn't calculated."]}, "run_times": {"this_property": ["r²SCAN single point, 2 runs (4 atoms): 4 s (108 k-points) and 9 s (338 k-points) on 4 vCPUs (AMD EPYC).", "r²SCAN single point with band energies, 2 runs (4 atoms, 196 k-points): 7 s (bands at 3 k-points) and 12 s (bands at 98 k-points) on 4 vCPUs (AMD EPYC).", "r²SCAN+SOC single point with band energies, 2 runs (4 atoms, 196 k-points): 16 s (bands at 18 k-points) and 20 s (bands at 42 k-points) on 4 vCPUs (AMD EPYC).", "r²SCAN+SOC single point with band energies, 2 runs (4 atoms, 196 k-points): 11 s (bands at 54 k-points) and 11 s (bands at 48 k-points) on 16 vCPUs (AMD EPYC).", "BoltzTraP2, band interpolation and Boltzmann transport (4 atoms, 8 bands, 142 irreducible k-points): 10 s on 4 vCPUs (Intel Xeon).", "BoltzTraP2, band interpolation and search for valleys (4 atoms, 8 bands, 142 irreducible k-points): 10 s on 4 vCPUs (Intel Xeon).", "Together these used 12 vCPU-minutes."]}}